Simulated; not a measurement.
{"material": "amorphous La₈₂Zr₁₈ oxide", "nominal_atomic_percent": {"La": 31.66, "O": 61.39, "Zr": 6.95}, "how_its_cells_were_made": "The learned potential PET-MAD-S 1.6 cooled 6 melts of about 101 atoms (starting temperature 3500 to 4000 K) at 77 to 250 K/ps, with its pressure corrected to DFT's, to 45% of their starting temperature, and then to 300 K in a few ps. VASP, in r²SCAN+rVV10 without spin, then relaxed each glass's atoms and volume at 0 K. Springs kept the hot anions from pairing. So fast a quench leaves more disorder than a real glass has, and the composition may really crystallise or unmix.", "cells": 6, "density": {"method": "The volume that VASP's r²SCAN+rVV10 gave after the learned potential's quench.", "known_error": "It was 4% from the measured density (root mean square) in 45 oxide glasses and dense films.", "g_per_cm3": 6.16}, "thermal_conductivity": {"method": "Calculated by the harmonic theory of Allen and Feldman, in r²SCAN+rVV10 without spin, by our plane-wave PAW DFT code. That relaxed each cell's atoms again at its volume, to 0.003 eV/Å, and found its force constants by perturbation theory, at 500 eV and Γ. They were interpolated to 4×4×4 wavevectors, with the long-ranged forces of the Born charges. A mode's diffusivity sums its couplings to the others by the heat flux, and we gave that sum's delta function a Gaussian's standard deviation of 0.81 to 0.83 meV, which is four spacings of the lower half of the modes. The modes have Bose–Einstein statistics, and the structure is frozen at every temperature. Anharmonicity, the long free paths of sound waves, any electrons' heat and a film's interfaces are left out.", "known_error": "It usually reads low, and it failed its check on films. For about 55 bulk oxide glasses at room temperature, it gave a median 0.8 of the measured value, and 0.65 to 1.1 for eight in ten. About a quarter of those were measured as diffusivities, which we multiplied by our own heat capacities. For 19 oxide and nitride films the median was 0.8 too, but that range was 0.5 to 1.6, and it predicted the changes between one laboratory's films no better than assuming none. In–Zn and In–Ga–Zn oxides read 0.45 to 0.75, and no oxide of Hf or Zr could be checked. Other temperatures are nearly unchecked, and the cold values can be much lower still, as Si₃N₄'s was at 100 K.", "numerical_tests": "In tests on three to fourteen oxide cells each, other k-points, a higher cutoff or HSE06 moved the value at 300 K by under 2%. Twice the atoms moved Al₂O₃'s by 2%, and SiO₂'s by −1 ± 8%. VASP's force constants, with our own sum, agreed within 3% in two cells.", "cautions": ["Some of these results are doubtful; see the notes after them."], "at_300_k_w_per_m_k": 0.756, "its_standard_error_over_the_cells": 0.01, "by_cell_at_300_k_w_per_m_k": {"1": 0.742, "2": 0.764, "3": 0.753, "4": 0.72, "5": 0.793, "6": 0.761}, "thermal_diffusivity_at_300_k_mm2_per_s": 0.351, "by_temperature_w_per_m_k": {"100 K": 0.439, "150 K": 0.576, "200 K": 0.664, "250 K": 0.719, "300 K": 0.756, "400 K": 0.798, "500 K": 0.819, "600 K": 0.832}, "notes_on_the_results": {"cautions": ["In cell 2, the Bragg reflections are near or over our limit for a glass, so there may be some crystalline order.", "In cell 4, some interpolated modes away from Γ are imaginary, and are left out."]}}, "minimum_thermal_conductivity": {"method": "Cahill and Pohl's formula, for comparison, with the speeds of sound from Voigt's averages of VASP's r²SCAN+rVV10 elastic constants. For those a learned potential proposed how the ions follow a strain.", "known_error": "For about 75 oxides and nitrides, the value at 300 K was a median 1.0 times the measured one, and 0.7 to 1.6 for eight in ten. Such cells' Young's moduli average about a fifth under the measured ones, so the speeds are probably a tenth low.", "longitudinal_and_transverse_speeds_km_per_s": [4.66, 2.32], "at_300_k_w_per_m_k": 0.74, "at_high_temperature_w_per_m_k": 0.81}, "thermodynamics": {"method": "Our harmonic sums over the same r²SCAN+rVV10 modes of our DFT code, at constant volume.", "known_error": "They weren't checked against measurements. They leave out anharmonicity, expansion, the glass transition and the configurational entropy.", "heat_capacity_j_per_g_k": {"100 K": 0.176, "150 K": 0.249, "200 K": 0.297, "250 K": 0.329, "300 K": 0.35, "400 K": 0.375, "500 K": 0.388, "600 K": 0.396}, "vibrational_entropy_at_300_k_j_per_k_and_mole_of_atoms": 25.6, "zero_point_energy_mev_per_atom": 50.9}, "vibrations": {"method": "Our sums over the same harmonic r²SCAN+rVV10 modes and Allen–Feldman diffusivities of our DFT code, with the cells pooled. A participation ratio is 1 where all atoms share a mode's energy equally.", "known_error": "They weren't checked against measurements. In four cells of various glasses, VASP's wavenumbers agreed within about 5 cm⁻¹ (root mean square). So small a cell describes the lowest band poorly, and overstates a localised mode's participation ratio.", "columns": ["per cent of the modes", "their mean diffusivity in mm²/s", "per cent of the conductivity at 300 K", "their mean participation ratio at Γ", "per cent of the infrared intensity at Γ, by the Born charges of every cell"], "by_wavenumber_per_cm": {"0 to 50": [3.2, 0.732, 7.8, 0.19, 0.5], "50 to 100": [11.6, 0.484, 18.8, 0.27, 2.0], "100 to 150": [12.8, 0.419, 17.6, 0.32, 4.7], "150 to 200": [11.4, 0.323, 11.8, 0.41, 10.1], "200 to 250": [10.4, 0.263, 8.3, 0.4, 17.9], "250 to 300": [10.9, 0.299, 9.5, 0.37, 24.8], "300 to 350": [9.7, 0.313, 8.5, 0.36, 17.1], "350 to 400": [8.0, 0.288, 6.0, 0.33, 8.1], "400 to 450": [5.7, 0.252, 3.5, 0.29, 4.5], "450 to 500": [4.8, 0.274, 3.0, 0.3, 4.4], "500 to 550": [5.1, 0.289, 3.0, 0.31, 3.3], "550 to 600": [3.0, 0.303, 1.7, 0.24, 1.2], "600 to 650": [1.5, 0.182, 0.5, 0.14, 0.8], "650 to 700": [1.5, 0.022, 0.0, 0.08, 0.4], "700 to 750": [0.4, 0.017, 0.0, 0.05, 0.2]}}, "dielectric_response": {"method": "Perturbation theory in r²SCAN+rVV10 by our DFT code, on a shifted 2×2×2 mesh, with the ions' part from the harmonic modes at Γ. One soft mode can dominate that part in a cell, so these are medians over every cell.", "known_error": "These weren't themselves checked against measurements. In 356 oxide cells both constants were a median 2% above those of a method in VASP, whose static constant erred by about 25% against measured oxides. That one was 1.6 to 1.8 times too high for five of nine films with much La or Zr, and only 0.4 to 0.6 of the four highest measured constants, those of Nb₂O₅, SrTa₂O₆, LaLuO₃ and a bismuth borate.", "electronic_dielectric_constant": 4.4, "static_dielectric_constant": 29.8, "mean_born_charges_e": {"La": 4.1, "O": -2.67, "Zr": 4.87}}, "notes_on_the_results": {"remarks": ["1 of the 6 melts showed Bragg peaks at first, and ended amorphous only when cooled again, faster."]}, "run_times": ["r²SCAN+rVV10 relaxation, perturbation theory with a field and Allen–Feldman sums in our DFT code, 6 runs (101 atoms): 711 to 777 s each on 16 vCPUs (AMD EPYC)."]}